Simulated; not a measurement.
{"material": "amorphous B₀.₆Al₀.₄O₁.₅ on GaN", "family": "amorphous insulators on GaN and silicon carbide", "design": {"channel": "GaN", "host": "B", "guest": "Al", "share": 0.4, "nitrogen": 0}, "what": "one cell of amorphous B₀.₆Al₀.₄O₁.₅", "formula": "Al20B30O75", "method": "Quenched from the melt with the learned potential PET-MAD, which also gave the vibrations, and relaxed with its cell in r²SCAN (our DFT code). The gap with vibrations is from one snapshot, so its difference from the gap at rest is noisy. A gap is at Γ. It passes over one filled level for every 20 anions, and up to as many empty ones that are spread over fewer than ten atoms. The optical permittivity is from r²SCAN in VASP.", "check_against_measurements": {"summary": "Barriers for holes were compared with 18 photoemission values from three groups, mostly of simple oxides on GaN. A change of insulator within one group's values was 0.63 eV off, against 1.03 eV for predicting no change, but among the metal oxides alone it was hardly better than predicting no change. Barriers for electrons failed the same check (1.6 eV off, no better than no change), and oxynitrides, the interface's own dipole and the other properties are unchecked.", "properties": {"barrier for holes": {"bar": "missed, with an error in a change of 0.63 eV, where 0.5 was allowed and predicting no change gives 1.03", "least_change_taken_as_resolved": "0.65 eV"}}, "failed": {"barrier for electrons": "an error in a change of 1.63 eV, against a bar of 0.50 and 1.60 for predicting no change"}}, "known_limit": "Against 12 measured cases on GaN and SiC, ten of this method's conduction edges were within about 0.8 eV, as often high as low. MgO's was about 3 eV too low, and that of an oxide of Al and Ti 1.5 eV too high. So a change in the barrier for electrons between insulators was no better than predicting none.", "caveats": ["By our own rule, a cell is partly crystallised if its cations' strongest Bragg peak is over half a perfect crystal's. Glassy ones have 0.15 to 0.4 of it, and some lie between.", "The hybrid's gaps of these glasses can miss those of real films by about 2 eV either way. Silica's is 9.9 eV against a measured 8.9 (Afanas'ev and Stesmans, 2000), and MgO's barriers on GaN are 2.3 eV for holes and 0.1 for electrons, against a measured 1.2 and 2.8 (Supardan and colleagues, 2019)."], "quench_ps": 14.7, "partly_crystallised": false, "density_g_cm3": 2.116, "optical_permittivity_zz": 2.238, "gap_ev": {"r2scan": 5.26, "hse06": 6.422, "dielectric_dependent_pbe0": 9.221, "dielectric_dependent_pbe0_with_vibrations": 8.863}, "cations": {"Al": {"anions_around": 4.3, "median_bond_angstrom": 1.792}, "B": {"anions_around": 3.033, "median_bond_angstrom": 1.364}}, "largest_force_left_ev_angstrom": 0.039, "structure_from_learned_potential": {"lattice_angstrom": [[11.703, 0.0, 0.0], [0.0, 11.703, 0.0], [0.0, 0.0, 11.703]], "sites_fractional": [["Al", 0.0536, 0.0686, 0.2625], ["O", 0.7062, 0.5994, 0.3231], ["O", 0.9777, 0.5386, 0.5939], ["O", 0.5673, 0.9533, 0.0056], ["B", 0.5584, 0.8382, 0.6302], ["O", 0.9256, 0.1647, 0.2332], ["O", 0.2618, 0.7311, 0.735], ["Al", 0.5793, 0.5873, 0.0495], ["O", 0.9983, 0.3235, 0.7342], ["B", 0.3434, 0.3159, 0.5118], ["B", 0.9962, 0.7105, 0.3544], ["O", 0.1142, 0.0188, 0.6489], ["O", 0.3655, 0.4294, 0.1968], ["Al", 0.4502, 0.8051, 0.4045], ["O", 0.3094, 0.9694, 0.6559], ["B", 0.8413, 0.1593, 0.3196], ["O", 0.2062, 0.62, 0.574], ["O", 0.6901, 0.0918, 0.862], ["O", 0.5879, 0.509, 0.1852], ["O", 0.1029, 0.9518, 0.838], ["O", 0.5583, 0.264, 0.2421], ["B", 0.2949, 0.3866, 0.1195], ["O", 0.2368, 0.4561, 0.0414], ["B", 0.2884, 0.3001, 0.8277], ["O", 0.525, 0.8589, 0.5254], ["Al", 0.8465, 0.0807, 0.8227], ["O", 0.9178, 0.4, 0.4545], ["O", 0.5964, 0.7304, 0.1047], ["B", 0.3281, 0.8547, 0.0828], ["O", 0.1483, 0.9549, 0.318], ["Al", 0.7168, 0.5745, 0.6376], ["B", 0.7988, 0.6302, 0.3872], ["O", 0.5067, 0.123, 0.675], ["Al", 0.9484, 0.2983, 0.1566], ["Al", 0.7596, 0.8261, 0.7679], ["O", 0.4523, 0.5689, 0.9848], ["B", 0.4973, 0.6416, 0.6488], ["B", 0.9056, 0.4572, 0.5551], ["O", 0.2713, 0.0708, 0.428], ["O", 0.9959, 0.9535, 0.1777], ["B", 0.9812, 0.159, 0.4786], ["B", 0.8755, 0.3916, 0.9595], ["B", 0.2031, 0.9456, 0.621], ["O", 0.8682, 0.0799, 0.9769], ["O", 0.8014, 0.4405, 0.6151], ["Al", 0.7472, 0.3406, 0.7196], ["O", 0.3628, 0.9234, 0.9916], ["Al", 0.1104, 0.4042, 0.9711], ["O", 0.695, 0.5412, 0.9711], ["B", 0.2823, 0.652, 0.6518], ["O", 0.0714, 0.7314, 0.2734], ["O", 0.8448, 0.9448, 0.7646], ["O", 0.4127, 0.6648, 0.4259], ["O", 0.4399, 0.2686, 0.5548], ["B", 0.078, 0.7951, 0.5606], ["O", 0.8945, 0.6577, 0.3276], ["B", 0.5134, 0.7795, 0.183], ["O", 0.6976, 0.7809, 0.891], ["Al", 0.1793, 0.4815, 0.5291], ["O", 0.633, 0.909, 0.6931], ["O", 0.7946, 0.6345, 0.5028], ["O", 0.5461, 0.8045, 0.2875], ["Al", 0.6653, 0.834, 0.0192], ["O", 0.1337, 0.7552, 0.892], ["Al", 0.1124, 0.8539, 0.2061], ["O", 0.5708, 0.5756, 0.5819], ["B", 0.6176, 0.5353, 0.2977], ["Al", 0.4982, 0.3936, 0.2417], ["O", 0.3373, 0.4328, 0.4922], ["O", 0.0084, 0.7436, 0.4699], ["O", 0.6667, 0.5016, 0.7664], ["O", 0.9743, 0.4496, 0.9428], ["O", 0.1669, 0.3352, 0.8442], ["O", 0.6652, 0.1542, 0.113], ["O", 0.2241, 0.579, 0.861], ["O", 0.0808, 0.2901, 0.0743], ["O", 0.1546, 0.1333, 0.1787], ["O", 0.3366, 0.8918, 0.3638], ["O", 0.7658, 0.926, 0.0789], ["O", 0.5444, 0.4723, 0.3702], ["O", 0.8816, 0.1263, 0.4255], ["B", 0.0691, 0.0257, 0.7556], ["B", 0.7123, 0.49, 0.8726], ["O", 0.3902, 0.5962, 0.6488], ["B", 0.4638, 0.9594, 0.9515], ["B", 0.0044, 0.4194, 0.3722], ["B", 0.2051, 0.6902, 0.8303], ["O", 0.0823, 0.1496, 0.4081], ["O", 0.9776, 0.3916, 0.2637], ["O", 0.2802, 0.2705, 0.109], ["B", 0.1091, 0.3538, 0.7345], ["B", 0.5251, 0.2337, 0.6297], ["O", 0.1071, 0.46, 0.403], ["O", 0.2993, 0.1951, 0.783], ["O", 0.9837, 0.8541, 0.9711], ["O", 0.174, 0.8587, 0.5455], ["O", 0.8325, 0.2106, 0.7247], ["O", 0.9965, 0.1178, 0.7771], ["O", 0.217, 0.8524, 0.1059], ["O", 0.4628, 0.0093, 0.8425], ["O", 0.1727, 0.3964, 0.6524], ["Al", 0.595, 0.0353, 0.7658], ["Al", 0.3692, 0.0754, 0.7371], ["O", 0.7971, 0.6969, 0.6931], ["O", 0.7315, 0.1852, 0.3047], ["B", 0.9556, 0.2147, 0.6984], ["O", 0.8493, 0.3317, 0.053], ["Al", 0.7129, 0.0608, 0.0132], ["O", 0.2431, 0.2603, 0.4816], ["Al", 0.9125, 0.9536, 0.0506], ["Al", 0.9209, 0.6797, 0.5985], ["B", 0.2017, 0.1598, 0.4426], ["Al", 0.452, 0.5378, 0.4793], ["O", 0.3667, 0.3748, 0.8605], ["O", 0.0214, 0.7757, 0.658], ["O", 0.7912, 0.3951, 0.8678], ["O", 0.5307, 0.7411, 0.6943], ["O", 0.617, 0.2922, 0.6602], ["Al", 0.3367, 0.5081, 0.9265], ["O", 0.4057, 0.7901, 0.1405], ["B", 0.1729, 0.2267, 0.1203], ["O", 0.9918, 0.1942, 0.5836], ["B", 0.6513, 0.2005, 0.2155], ["B", 0.0719, 0.8538, 0.898], ["B", 0.2541, 0.9666, 0.3714]]}, "structure_after_r2scan": {"lattice_angstrom": [[11.678, 0.079, -0.274], [0.079, 11.791, -0.095], [-0.274, -0.095, 11.772]], "sites_fractional": [["Al", 0.0576, 0.0732, 0.2673], ["O", 0.7105, 0.6071, 0.3053], ["O", 0.9711, 0.5344, 0.5941], ["O", 0.5713, 0.9445, 0.0058], ["B", 0.5635, 0.8402, 0.6226], ["O", 0.9262, 0.1662, 0.2351], ["O", 0.2672, 0.7317, 0.729], ["Al", 0.5797, 0.5826, 0.042], ["O", 0.9874, 0.3191, 0.7271], ["B", 0.3505, 0.3203, 0.5082], ["B", 0.9969, 0.7172, 0.3529], ["O", 0.1129, 0.999, 0.6806], ["O", 0.3678, 0.4332, 0.1872], ["Al", 0.4604, 0.8078, 0.3943], ["O", 0.3099, 0.9723, 0.6539], ["B", 0.8447, 0.165, 0.3196], ["O", 0.1972, 0.6163, 0.5743], ["O", 0.6951, 0.0845, 0.868], ["O", 0.5903, 0.505, 0.1737], ["O", 0.0974, 0.9664, 0.8786], ["O", 0.5583, 0.2647, 0.2273], ["B", 0.2933, 0.3873, 0.1131], ["O", 0.2305, 0.4529, 0.0323], ["B", 0.2805, 0.2932, 0.83], ["O", 0.543, 0.8594, 0.5144], ["Al", 0.8497, 0.0752, 0.8299], ["O", 0.9027, 0.3932, 0.4574], ["O", 0.5987, 0.726, 0.0968], ["B", 0.3297, 0.8609, 0.0837], ["O", 0.156, 0.962, 0.3245], ["Al", 0.7132, 0.579, 0.6374], ["B", 0.8015, 0.6347, 0.3762], ["O", 0.509, 0.1243, 0.6915], ["Al", 0.9391, 0.2959, 0.1545], ["Al", 0.7643, 0.8258, 0.7681], ["O", 0.451, 0.5621, 0.9767], ["B", 0.4947, 0.6476, 0.6362], ["B", 0.8916, 0.4528, 0.5552], ["O", 0.2794, 0.0812, 0.4337], ["O", 0.0026, 0.9573, 0.1816], ["B", 0.9863, 0.1547, 0.4833], ["B", 0.8667, 0.3867, 0.9515], ["B", 0.2011, 0.9406, 0.6329], ["O", 0.8756, 0.071, 0.9837], ["O", 0.7938, 0.4409, 0.6183], ["Al", 0.7504, 0.3282, 0.7141], ["O", 0.3633, 0.9342, 0.9993], ["Al", 0.1015, 0.3919, 0.9716], ["O", 0.6982, 0.5366, 0.9719], ["B", 0.282, 0.6504, 0.6461], ["O", 0.0743, 0.7414, 0.2796], ["O", 0.8531, 0.9397, 0.7726], ["O", 0.4211, 0.6696, 0.412], ["O", 0.4191, 0.2584, 0.5827], ["B", 0.0757, 0.7939, 0.5643], ["O", 0.8955, 0.666, 0.3202], ["B", 0.5168, 0.7773, 0.1725], ["O", 0.7053, 0.7785, 0.8871], ["Al", 0.1187, 0.4966, 0.5516], ["O", 0.6358, 0.9084, 0.695], ["O", 0.7982, 0.63, 0.4915], ["O", 0.5502, 0.8077, 0.2766], ["Al", 0.6711, 0.8262, 0.0158], ["O", 0.1579, 0.7699, 0.8911], ["Al", 0.1208, 0.8592, 0.2137], ["O", 0.5716, 0.5832, 0.5727], ["B", 0.6244, 0.5378, 0.2838], ["Al", 0.5021, 0.3956, 0.2352], ["O", 0.3768, 0.4209, 0.4681], ["O", 0.0055, 0.7435, 0.4709], ["O", 0.6631, 0.532, 0.7673], ["O", 0.9662, 0.4415, 0.9375], ["O", 0.1574, 0.3286, 0.8437], ["O", 0.6709, 0.1447, 0.1146], ["O", 0.2256, 0.5843, 0.8507], ["O", 0.0745, 0.2902, 0.0811], ["O", 0.1584, 0.1449, 0.1964], ["O", 0.3465, 0.9012, 0.3677], ["O", 0.7748, 0.9165, 0.0772], ["O", 0.5587, 0.4786, 0.3582], ["O", 0.8845, 0.13, 0.4255], ["B", 0.072, 0.0243, 0.7825], ["B", 0.708, 0.4977, 0.8668], ["O", 0.3899, 0.599, 0.6343], ["B", 0.4643, 0.9579, 0.9552], ["B", 0.9855, 0.4168, 0.3738], ["B", 0.2145, 0.6962, 0.8249], ["O", 0.0847, 0.1526, 0.4149], ["O", 0.9546, 0.3901, 0.2655], ["O", 0.2763, 0.2718, 0.1083], ["B", 0.0983, 0.3505, 0.7345], ["B", 0.5183, 0.2338, 0.6442], ["O", 0.0851, 0.4629, 0.4104], ["O", 0.2908, 0.1868, 0.7911], ["O", 0.9967, 0.8372, 0.9846], ["O", 0.1675, 0.8604, 0.5502], ["O", 0.8308, 0.1979, 0.7215], ["O", 0.9988, 0.1196, 0.7903], ["O", 0.2213, 0.8639, 0.114], ["O", 0.4619, 0.0036, 0.8458], ["O", 0.1578, 0.398, 0.6558], ["Al", 0.5941, 0.0279, 0.7749], ["Al", 0.3696, 0.0762, 0.7397], ["O", 0.7962, 0.7028, 0.6818], ["O", 0.7352, 0.1967, 0.3029], ["B", 0.9551, 0.203, 0.7016], ["O", 0.8428, 0.3262, 0.0424], ["Al", 0.7211, 0.0523, 0.0174], ["O", 0.2435, 0.2738, 0.4738], ["Al", 0.9211, 0.9433, 0.0523], ["Al", 0.916, 0.6831, 0.5914], ["B", 0.2069, 0.1697, 0.4443], ["Al", 0.4603, 0.5408, 0.4609], ["O", 0.3578, 0.3701, 0.8591], ["O", 0.0226, 0.7689, 0.659], ["O", 0.7799, 0.3942, 0.8566], ["O", 0.5234, 0.7486, 0.682], ["O", 0.6114, 0.296, 0.6663], ["Al", 0.33, 0.5049, 0.9214], ["O", 0.4076, 0.7843, 0.1276], ["B", 0.1711, 0.2305, 0.1297], ["O", 0.9981, 0.1737, 0.5929], ["B", 0.6535, 0.2013, 0.2109], ["B", 0.0837, 0.8553, 0.9162], ["B", 0.2642, 0.9767, 0.3774]]}, "run_times": ["r²SCAN and HSE06 on the channel's crystal in our DFT code (4 atoms): 11 s on 16 vCPUs (Intel Xeon).", "melt, quench and vibrations of the glass with PET-MAD, 6 runs (125 atoms): 2,730 to 4,845 s each on 4 vCPUs (AMD EPYC).", "r²SCAN relaxation of the glass in our DFT code, 6 runs (125 atoms): 120 to 436 s each on 16 vCPUs (AMD EPYC, Intel Xeon).", "levels of the glass in our DFT code, once with HSE06 and twice with dielectric-dependent PBE0, 6 runs (125 atoms): 251 to 324 s each on 16 vCPUs (AMD EPYC, Intel Xeon).", "melt and quench of the insulator on the channel with PET-MAD, 10 runs (312 atoms): 1,306 to 6,150 s each on 16 vCPUs (AMD EPYC, Intel Xeon).", "r²SCAN relaxation of the stack in our DFT code, 10 runs (402 atoms): 336 to 803 s each on 16 vCPUs (AMD EPYC, Intel Xeon)."]}